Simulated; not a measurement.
{"formula": "Hg3CdS4", "space_group": "Pmn2_1", "property": "point defect", "of": {"defect": "Hg on Cd's site"}, "method": {"name": "HSE06 supercell at one k-point, with the atoms held where r²SCAN+rVV10 left them after a search in PBEsol, and corrected for its size", "program": "VASP 6.6.1, with our DFT code for the band gap and the permittivities, and pydefect 0.10.1 for the correction"}, "notes": ["An electron that might trap itself beside it wasn't sought. This Hg has no valence electron left to give once the defect's charge is 0, so at +2 the further holes are on the host's atoms. Only the nearest neighbours are listed, so longer bonds may be left out."], "caution": "Some of these results are doubtful; see the notes after them.", "values": {"host_band_gap_eV": 0.89, "stable_charges": [2, 0], "further_charges_may_be_stable": true, "transition_levels": [{"charges": "+2/0", "above_valence_band_eV": 0.01, "below_conduction_band_eV": 0.88}]}, "structure": {"cell": {"a": 8.323, "b": 7.209, "c": 6.791}, "sites": [["Hg", "2a", 0, 0.1672, 0], ["Hg", "4b", 0.2497, 0.3333, 0.4999], ["Cd", "2a", 0, 0.8327, 0.4997], ["S", "2a", 0, 0.1641, 0.6231], ["S", "2a", 0, 0.8332, 0.1262], ["S", "4b", 0.2486, 0.6673, 0.6229]], "relaxed_in": "r²SCAN+rVV10", "starting_structure": "a calculated one from the Alexandria database"}, "ground_state": {"method": "r²SCAN+rVV10", "program": "our DFT code", "energy_above_hull_meV_per_atom": 36, "magnetic_order": "none"}, "notes_on_the_results": {"notes": ["Charges from +2 to −2 were calculated, in a supercell of 48 atoms whose images lie 9.9 Å apart. There, at one mean-value k-point, away from Γ, VASP relaxed 17 defect structures with PBEsol, and then, with r²SCAN+rVV10, the best at each charge that the defect held. A relaxation stops, often at its first step in the second functional, once it is predicted to gain under 4 meV more in the first or 8 meV in the second, and that gain is counted. One that runs out of steps may have up to 50 meV left. The size correction (after Kumagai and Oba) uses a static permittivity of 15.6 to 16.8 by axis, from our DFT code's perturbation theory with r²SCAN. That functional gives this crystal a direct gap of only 0.31 eV, so the permittivity is a rough one, from a coarse k-mesh that avoids the points of high symmetry.", "VASP then ran HSE06 on two of the defect's structures and on the perfect cell, with the atoms held. Those are the states that were stable in r²SCAN or might become so, and the hybrid hasn't tested any other charge. The valence-band top is the perfect cell's highest level, moved by r²SCAN's step from its k-point to the true top, and the gap of 0.9 eV is HSE06's by our DFT code. These values leave out spin–orbit coupling, which narrows the ground state's gap by 0.04 eV.", "As the Fermi level rises through the gap, the defect's charge goes from +2 to 0. (+2/0) lies 0.01 eV above the valence-band top and 0.88 eV below the conduction-band bottom. It takes more than one electron at once, and there the charge +1 lies at most 0.01 eV higher (which is what a free hole adds to the charge of 0), so the size of any negative U isn't known. No negative state was found to be stable in the gap.", "Counting from the valence-band top, the study from r²SCAN+rVV10's energies, in the same gap, has no level in the gap.", "At a charge of 0, it has 4 S at 2.55 Å, where Cd had 4 S at 2.53 Å. At a charge of +2, it has 2 S at 2.37 Å, where Cd had 4 S at 2.53 Å (of which 2 S are now 2.93 to 2.97 Å away), and lies 1.2 Å off the site, and 2 S atoms have moved 1.0 Å off their sites, and two S have formed a bond of 2.10 Å.", "That near the valence-band top, and at so high a charge, (+2/0) may not lie in the gap at all, given the error of the correction for the cell's size.", "Another form of this crystal is 1 meV per atom lower, so this one may be unstable to a distortion that this supercell can't hold.", "The remaining notes are on the crystal's structure and ground state.", "In r²SCAN+rVV10, a gap as narrow as this crystal's is often half the real one, or less."], "on_the_method": {"known_error": "This sort of defect wasn't checked systematically, but donors' levels deeper than 0.1 eV were 0.3 eV from measured ones on average, and anion vacancies' 0.5 eV."}}, "run_times": {"this_property": ["Our DFT code, r²SCAN single point, 2 runs (16 atoms): 17 s (24 k-points) and 50 s (96 k-points) on 4 vCPUs (AMD EPYC).", "Our DFT code, r²SCAN single point with band energies (16 atoms, 72 k-points, bands at 93 k-points): 28 s on 16 vCPUs (AMD EPYC).", "Our DFT code, r²SCAN single point with band energies (16 atoms, 72 k-points, bands at 4 k-points): 35 s on 4 vCPUs (AMD EPYC).", "Our DFT code, HSE06 single point (16 atoms, 54 k-points): 2.0 min on 32 vCPUs (AMD EPYC).", "Our DFT code, r²SCAN single point with band energies (16 atoms, 54 k-points, bands at 4 k-points): 30 s on 4 vCPUs (AMD EPYC).", "Our DFT code, r²SCAN DFPT permittivity and Born charges with their ground state (16 atoms, 24 k-points): 4.3 min on 16 vCPUs (AMD EPYC).", "Our DFT code, r²SCAN DFPT Γ-point phonons with their ground state (16 atoms, 24 k-points): 37 min on 16 vCPUs (AMD EPYC).", "pydefect, finite-size charge corrections, 15 runs: 2 to 3 s each on 4 vCPUs, summing to 32 s.", "Its runs, timed or not, include those on the perfect crystal, and the semilocal search for the defect's structures."]}}